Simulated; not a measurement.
{"formula": "Hf5CN4", "space_group": "I4/m", "property": "band gap", "method": {"name": "HSE06, without phonons or spin–orbit coupling", "program": "dft", "known_error": "In our tests HSE06 closed several narrow gaps, of up to 0.3 eV, and an optical one of 0.75 eV. A zero can also be false where the real crystal has a lower symmetry."}, "notes": ["The calculation keeps the crystal's symmetry, so it could miss a gap that needs orbitals or charges to order, or atoms to pair."], "structure": {"cell": {"a": 7.196, "c": 4.548}, "sites": [["Hf", "2a", 0, 0, 0], ["Hf", "8h", 0.2035, 0.4028, 0], ["C", "2b", 0, 0, 0.5], ["N", "8h", 0.1003, 0.6994, 0]], "relaxed_in": "r²SCAN", "starting_structure": "a calculated one from the Alexandria database"}, "values": {"band_gap_eV": 0.0}, "ground_state": {"method": "r²SCAN", "program": "dft", "energy_above_hull_meV_per_atom": 11, "band_gap_eV": 0.0, "band_gap_with_spin_orbit_eV": 0.0, "magnetic_order": "none"}, "run_times": {"this_property": ["HSE06 single point with band energies (10 atoms, 192 k-points, bands at 3 k-points): 2.5 min on 16 vCPUs (AMD EPYC)."]}}